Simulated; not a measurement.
{"formula": "WCr", "space_group": "Imma", "property": "plasma frequency and Fermi velocity", "method": {"name": "r²SCAN", "program": "The DFT code and BoltzTraP2 26.3.1", "known_error": "In our tests on 28 metals, its plasma frequencies missed the measured ones by 13% in the median and were mostly too high, most of all in the magnets Fe and FeSn, at 1.7 and 2.6 times the measured."}, "notes": ["BoltzTraP2 interpolated the bands from 315 irreducible k-points. The sums over the Fermi surface are at 300 K, without spin–orbit coupling. The plasma frequency is Drude's, unscreened. All electrons are taken to have one mean free path λ, which isn't calculated. Correlations that make electrons heavier are left out.", "These are the figures of the magnetic order that is given, and can change much with that order.", "The remaining notes are on the crystal's structure and ground state.", "r²SCAN puts the magnetic metals Cr, Fe and Co too low in energy beside many of their compounds, so one that has been made can seem unstable, most of all where that element is among its competing phases.", "r²SCAN can give a metal moments that are too large, or that the real one lacks, and can choose the wrong order."], "caution": "The crystal's structure or ground state is in some doubt; see the notes after the results.", "values": {"plasma_frequency_eV": 4.41, "rms_fermi_velocity_1e5_m_per_s": 5.84, "resistivity_times_mean_free_path_1e-16_ohm_m2": 15.8, "lowest_plasma_frequency_eV": 3.92, "highest_plasma_frequency_eV": 4.7, "resistivity_times_mean_free_path_along_best_axis_1e-16_ohm_m2": 13.8, "resistivity_times_mean_free_path_along_worst_axis_1e-16_ohm_m2": 19.3}, "structure": {"cell": {"a": 3.036, "b": 4.277, "c": 8.588}, "sites": [["W", "4e", 0, 0.25, 0.1234], ["Cr", "4e", 0, 0.25, 0.625]], "relaxed_in": "r²SCAN", "starting_structure": "a calculated one from the Alexandria database"}, "ground_state": {"method": "r²SCAN", "program": "dft", "energy_above_hull_meV_per_atom": 183, "magnetic_order": "antiferromagnetic"}, "notes_on_the_results": {"notes": ["The plasma frequency is 4.70 eV along b, 4.58 along a and 3.92 along c, with a root mean square of 4.41. On their own k-mesh, these sums have 0.30 states per eV and atom at the Fermi level.", "The resistivity times λ is 13.8 × 10⁻¹⁶ Ω m² along b, 15.2 along a and 19.3 along c, with a harmonic mean of 15.8.", "The remaining notes are on the crystal's structure and ground state.", "Another structure of this formula, one from Alexandria in space group Pm-3m, lies 39 meV per atom below the crystal."]}, "run_times": {"this_property": ["r²SCAN single point with band energies, 3 runs (8 atoms, 800 k-points, spin-polarised): from 13 s (bands at 315 k-points) to 19 s (bands at 320 k-points) on 16 vCPUs (Intel Xeon), summing to 47 s.", "BoltzTraP2, band interpolation and Boltzmann transport, 2 runs (8 atoms): 8 s (16 bands, 315 irreducible k-points) and 9 s (20 bands, 130 irreducible k-points) on 4 vCPUs (AMD EPYC).", "Together these used 14 vCPU-minutes."]}}